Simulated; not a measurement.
{"step": "Al–O + H₂ → Al–H + H–O", "site": "one of the stack's own Al–O bonds", "place": "0.8 Å into the amorphous Al₂O₃ from interface 2, amorphous InGa₃Zn₂O₈ over amorphous Al₂O₃", "stack": "amorphous Al₂O₃ on amorphous InGa₃Zn₂O₈", "series": ["the step X–Y + H₂ → X–H + H–Y (X and Y are the bond's own atoms), at the bonds of one interface in a stack of amorphous Al₂O₃ on amorphous InGa₃Zn₂O₈, at interface 2, amorphous InGa₃Zn₂O₈ over amorphous Al₂O₃"], "model": "The clean cell has 270 atoms and is 11.0 × 11.0 Å in the plane. It repeats 14 Å of amorphous InGa₃Zn₂O₈ and 11 Å of amorphous Al₂O₃, with no vacuum. The periodic stack has 14 Å of amorphous InGa₃Zn₂O₈ and 11 Å of amorphous Al₂O₃, with two abrupt interfaces and no hydrogen. Both glasses were melted and quenched together, with walls to keep their cations from mixing, on the learned potential NEP89, and then annealed on the learned potential PET-MAD, while a restraint kept the layers from polarising along the normal. This one was chosen from 8 that r²SCAN relaxed, by their energies, gaps, built-in fields and odd coordinations. It was quenched as InGaZnO₄, and Ga then replaced half of the In, evenly in depth and on the sites with fewer neighbours. r²SCAN aged it by keeping whichever of 1022 local disturbances lowered it, and relaxed its atoms and its period at a fixed area. The glass rearranged on that replacement, with atoms moving by up to 2.2 Å, so a site may have other neighbours than in the InGaZnO₄ stack. It is one model of many possible local structures.", "method": "Plane-wave PAW DFT in our DFT code, with waves that fade out about a cutoff of 510 eV and end at 561, the one k-point (¼, ¼, ¼) and 0.01 eV of Gaussian smearing. A model of springs sketched routes for this step, with its possible partners and the sides from which they meet. PET-MAD and another learned potential followed those, and proposed 2 routes. The meta-GGA r²SCAN took a single point at each one's top, and relaxed the ends of each, with all atoms free in a fixed lattice. It ran a climbing-image nudged elastic band of five inner images on 1 of them. The screened hybrid HSE06 then relaxed that route's ends and band again. The values in the double range-separated hybrid HISS are single points on HSE06's structures. The values in r²SCAN+rVV10 and the GGA RPBE are single points on r²SCAN's structures. The periodic images of each stage's fitted dipole are removed by this study's own model of layered dielectrics. Every functional's start, top and end were solved with a search for lower electronic states. This is one step at one site of one model, and another mechanism can be lower. The energies have no vibrations, tunnelling or temperature.", "known_errors": "Against 10 measured activation energies of H₂'s reaction with dangling bonds and of the H's loss, with zero-point terms, HSE06 was 0.35 eV off on average (16% of their size). That missed our marks, but beat predicting no change between like cases. The others' mean misses were: HISS 0.36 eV (17%), r²SCAN 0.39 eV (18%). At the Si and Ge of a channel, its barriers counted from H₂ in the gas were on average 0.33 eV too low (21%), and its energies to free an H atom 0.48 eV too high (18%). Some of the measured barriers count from H₂ dissolved in the oxide, which could move that first error by 0.1 eV (6%) either way. Those are all in Si, SiGe, SiC or SiO₂, and no other material's, passivant's or step's energy was checked. In 162 cases drawn at random, a wider search from another seed found a top over 0.1 eV lower in r²SCAN for 11, by up to 1.05 eV (65% of its barrier). In 124 cases, VASP's r²SCAN barrier on the same structures differed by 0.01 eV on average (0.9%).", "conventions": "The reaction energy is the end's less the start's. Each is this route's own local minimum, with the reactants or the products side by side, and their lowest form can lie well under it. Atoms keep their numbers in the clean stack, but for added ones and the site's own H, which follow those, and z runs across the layers. Each near atom is given in one periodic image, so a bond may cross the cell's edge. An IAO charge is an atom's charge in our DFT code's intrinsic atomic orbitals.", "bonds_in_HSE06": {"broken": ["Zn46–O114", "Zn46–O136", "O99–Al155", "H271–H272"], "formed": ["Zn46–O77", "Zn46–O128", "Zn46–H271", "O99–H272", "Al155–H271"]}, "barrier_eV": {"HSE06": 0.31, "HISS": 0.41, "r²SCAN": 0.28, "r²SCAN+rVV10": 0.28, "RPBE": 0.25}, "reverse_barrier_eV": {"HSE06": 0.19, "HISS": 0.22, "r²SCAN": 0.14, "r²SCAN+rVV10": 0.14, "RPBE": 0.07}, "reaction_energy_eV": {"HSE06": 0.12, "HISS": 0.19, "r²SCAN": 0.14, "r²SCAN+rVV10": 0.13, "RPBE": 0.18}, "eV over the neutral site alone and H₂ in the gas": {"start": {"HSE06": 1.03, "HISS": 0.95, "r²SCAN": 0.98, "r²SCAN+rVV10": 0.87, "RPBE": 1.48}, "top": {"HSE06": 1.34, "HISS": 1.36, "r²SCAN": 1.26, "r²SCAN+rVV10": 1.14, "RPBE": 1.73}, "end": {"HSE06": 1.15, "HISS": 1.14, "r²SCAN": 1.11, "r²SCAN+rVV10": 1.0, "RPBE": 1.67}}, "agreement_of_the_functionals": {"spread_of_the_barrier": "0.16 eV, or 52% of HSE06's barrier", "all_give_the_reaction_energy_one_sign": true}, "paths": {"HSE06": {"distance_along_it_angstrom": [0.0, 0.52, 1.18, 1.68, 2.29, 2.87, 3.45], "uncorrected_energy_eV": [0.0, 0.05, 0.1, 0.18, 0.31, 0.17, 0.12], "lengths_angstrom": {"Zn46–O77": [2.86, 2.8, 2.72, 2.44, 2.24, 2.12, 2.1], "Zn46–O114": [2.0, 2.0, 1.99, 2.0, 2.04, 2.16, 2.6], "Zn46–O128": [3.45, 3.42, 3.35, 3.14, 2.94, 2.64, 2.16], "Zn46–O136": [2.17, 2.18, 2.22, 2.47, 2.74, 3.07, 3.4], "Zn46–H271": [2.32, 2.47, 2.57, 2.48, 2.43, 2.16, 1.86], "O99–Al155": [2.05, 2.26, 2.71, 2.9, 2.96, 3.02, 3.04], "O99–H272": [2.17, 1.96, 1.81, 1.67, 1.29, 1.02, 1.0], "Al155–H271": [2.48, 2.26, 2.09, 1.95, 1.77, 1.73, 1.79], "H271–H272": [0.76, 0.75, 0.76, 0.78, 0.91, 1.22, 1.29]}}, "r²SCAN": {"distance_along_it_angstrom": [0.0, 0.56, 1.19, 1.84, 2.33, 2.72, 3.37], "uncorrected_energy_eV": [0.0, 0.05, 0.08, 0.19, 0.28, 0.2, 0.14], "lengths_angstrom": {"Zn46–O77": [2.84, 2.77, 2.68, 2.3, 2.18, 2.12, 2.09], "Zn46–O114": [2.0, 1.99, 1.99, 2.02, 2.07, 2.14, 2.57], "Zn46–O128": [3.41, 3.37, 3.29, 2.97, 2.8, 2.64, 2.16], "Zn46–O136": [2.18, 2.2, 2.24, 2.64, 2.84, 3.04, 3.39], "Zn46–H271": [2.32, 2.46, 2.53, 2.37, 2.34, 2.18, 1.86], "O99–Al155": [2.07, 2.33, 2.77, 2.94, 2.97, 3.0, 3.04], "O99–H272": [2.16, 1.94, 1.83, 1.6, 1.28, 1.05, 1.02], "Al155–H271": [2.46, 2.24, 2.11, 1.93, 1.78, 1.73, 1.8], "H271–H272": [0.75, 0.75, 0.76, 0.79, 0.92, 1.16, 1.25]}}}, "hydrogen's_vibrations_in_r²SCAN": {"moving_atoms_with_all_others_held": ["H271", "H272"], "harmonic_modes_per_cm": {"start": [478, 552, 648, 824, 945, 4111], "top": [208, 680, 1063, 1247, 1613, 2196], "end": [633, 949, 1151, 1326, 1389, 2647], "H₂ in the gas": [4437]}, "note": "The top's unstable mode needs atoms that are held here, so it isn't among these, and the top's zero-point term keeps a mode too many.", "zero_point_energy_to_add_eV": {"barrier": {"H": -0.034, "D": -0.024}, "top_over_H₂_in_the_gas": {"H": 0.16, "D": 0.11}, "reverse_barrier": {"H": -0.067, "D": -0.048}, "reaction_energy": {"H": 0.033, "D": 0.024}}}, "rates": {"about": "Estimates as (kT/h) exp(−barrier/kT), with any zero-point term above, and with no entropy or tunnelling. They are for atoms that already lie as at that end, so the supply of a reactant isn't in them. A barrier under 0.15 eV has none, nor has a path with no top between its ends, or an end that is held or that lies over a dip. The isotope ratio is from the harmonic partition functions of the modes above. An error of 0.1 eV is a factor of 18 at 125 °C, and of 6 at 400 °C.", "forward at 125 °C": {"log10_per_second": {"HSE06": 9.4, "HISS": 8.2, "r²SCAN": 9.8, "r²SCAN+rVV10": 9.8, "RPBE": 10.2}, "spread_in_decades": 2.0, "rate_over_that_with_D_for_every_moving_H": 1.5}, "forward at 400 °C": {"log10_per_second": {"HSE06": 11.1, "HISS": 10.3, "r²SCAN": 11.3, "r²SCAN+rVV10": 11.3, "RPBE": 11.5}, "spread_in_decades": 1.2, "rate_over_that_with_D_for_every_moving_H": 1.4}, "reverse at 125 °C": {"log10_per_second": {"HISS": 11.0}, "rate_over_that_with_D_for_every_moving_H": 1.5}, "reverse at 400 °C": {"log10_per_second": {"HISS": 12.0}, "rate_over_that_with_D_for_every_moving_H": 1.2}}, "electrons_in_HSE06": {"gap of amorphous InGa₃Zn₂O₈, eV": 2.86, "start": {"iao_charges": {"H271": 0.09, "H272": -0.06, "O99": -0.88, "Al155": 1.22}}, "top": {"iao_charges": {"H271": -0.18, "H272": 0.2, "O99": -0.88, "Al155": 1.16}}, "end": {"iao_charges": {"H271": -0.38, "H272": 0.33, "O99": -0.79, "Al155": 1.11}, "localised orbitals over the valence edge of amorphous InGa₃Zn₂O₈": [{"eV": 0.1, "spin": "both", "filling": 1.0, "largest_shares": {"H271": 0.23, "O77": 0.06, "O252": 0.06, "Zn46": 0.05}}]}}, "ends_in_HSE06": {"start": [{"atom": "H271", "bonds_angstrom": {"H272": 0.755}}, {"atom": "H272", "bonds_angstrom": {"H271": 0.755}}, {"atom": "O99", "bonds_angstrom": {"Al187": 1.789, "Al152": 1.891, "Al155": 2.05}, "bond_angles_degrees": [107.7, 121.9, 130.0]}, {"atom": "Al155", "bonds_angstrom": {"O120": 1.812, "O252": 1.836, "O94": 1.884, "O88": 1.933, "O99": 2.05}}], "end": [{"atom": "H271", "bonds_angstrom": {"Al155": 1.786, "Zn46": 1.863}, "bond_angles_degrees": [152.2]}, {"atom": "H272", "bonds_angstrom": {"O99": 0.999}}, {"atom": "O99", "bonds_angstrom": {"H272": 0.999, "Al187": 1.771, "Al152": 1.891}, "bond_angles_degrees": [99.2, 112.6, 143.3]}, {"atom": "Al155", "bonds_angstrom": {"O120": 1.78, "H271": 1.786, "O88": 1.82, "O252": 1.85, "O94": 1.901}}]}, "near_atoms_in_HSE06_angstrom": {"start": {"H272": [-0.67, -0.04, 1.08], "H271": [-0.78, 0.61, 1.45], "O99": [0.08, -0.14, -0.95], "Al155": [1.47, 0.12, 0.53], "Al187": [-1.43, 0.77, -1.28], "O94": [1.3, -1.71, 0.93], "O252": [1.56, 1.95, 0.38], "Zn46": [-2.85, -0.39, 1.11], "O92": [-2.42, 1.36, 0.08], "Al152": [0.75, -1.44, -2.15], "Ga28": [-0.41, -2.56, 1.63], "O77": [-0.88, -1.29, 2.99], "O114": [-2.14, -2.25, 0.9], "O88": [1.45, 0.35, 2.45], "O124": [2.15, -0.23, -2.48], "O120": [3.19, -0.06, -0.03], "O128": [-0.96, 2.26, 2.24], "Zn51": [0.99, 2.23, 2.35], "O267": [-0.78, -2.57, -2.02], "O249": [-2.76, -0.52, -1.86], "Ga9": [-1.62, 3.3, 0.84], "O251": [-1.64, 1.75, -2.77], "Ga15": [0.4, -0.3, 3.84], "Zn49": [2.49, -1.94, 2.53], "O201": [0.57, -1.3, -3.97], "O136": [-4.72, 0.19, 0.19], "Zn55": [4.62, 0.05, 1.3]}, "top, those over 0.1 Å from the start": {"H272": [0.0, 0.0, 0.0], "H271": [0.01, 0.24, 0.87], "O99": [-0.18, -0.23, -1.26], "Al155": [1.78, 0.17, 0.92], "Al187": [-1.6, 0.74, -1.42], "O94": [1.43, -1.69, 1.02], "O252": [1.7, 1.97, 0.48], "Zn46": [-2.32, -0.26, 1.34], "O77": [-0.88, -1.08, 2.84], "O88": [1.63, 0.46, 2.72], "O120": [3.28, -0.07, 0.03], "Zn51": [0.92, 2.27, 2.41], "O267": [-0.8, -2.65, -2.09], "O249": [-2.86, -0.53, -1.94], "O251": [-1.73, 1.79, -2.83], "Zn49": [2.55, -2.13, 2.65], "Zn55": [4.75, 0.01, 1.35]}, "end, those over 0.1 Å from the start": {"H272": [-0.08, -0.23, -0.39], "H271": [-0.07, 0.13, 0.85], "O99": [-0.21, -0.2, -1.38], "Al155": [1.71, 0.15, 0.95], "Al187": [-1.68, 0.79, -1.43], "O94": [1.43, -1.73, 1.02], "O252": [1.63, 1.95, 0.51], "Zn46": [-1.77, 0.19, 1.62], "Al152": [0.74, -1.55, -2.29], "O77": [-0.78, -1.13, 2.92], "O114": [-1.99, -2.31, 0.95], "O88": [1.64, 0.44, 2.75], "O128": [-1.05, 2.12, 2.24], "Zn51": [0.91, 2.25, 2.44], "O249": [-2.87, -0.53, -1.92], "O251": [-1.76, 1.8, -2.86], "Ga15": [0.47, -0.32, 4.0], "Zn49": [2.56, -2.15, 2.64], "O201": [0.61, -1.36, -4.06], "O136": [-4.83, 0.28, 0.15]}}, "in_a_second_code_eV": {"about": "r²SCAN single points on the same structures, over the start and uncorrected.", "VASP 6.6.1": {"top": 0.25, "end": 0.11}, "our DFT code": {"top": 0.28, "end": 0.14}}, "run_times": ["r²SCAN relaxation in our DFT code (270 atoms): 85 s on 16 vCPUs (AMD EPYC).", "r²SCAN single point with a search for lower states in our DFT code, 4 runs (270 to 272 atoms): 134 to 220 s each on 16 vCPUs (AMD EPYC, Intel Xeon).", "searches for saddles and their ends with a learned potential, and not DFT (272 atoms): 15 s on one shared H100.", "r²SCAN single point in our DFT code, 2 runs (272 atoms): 46 to 47 s each on 16 vCPUs (AMD EPYC).", "r²SCAN relaxation of a reaction's end in our DFT code, 4 runs (272 atoms): 100 to 169 s each on 16 vCPUs (AMD EPYC, Intel Xeon).", "search of the reaction's routes with the learned potential PET-MAD (272 atoms): 795 s on 16 vCPUs (Intel Xeon).", "r²SCAN elastic band in our DFT code (272 atoms): 870 s on 16 vCPUs (Intel Xeon).", "HSE06 relaxation in our DFT code (270 atoms): 25 s on one H200.", "HSE06 single point with a search for lower states in our DFT code (270 atoms): 588 s on 32 vCPUs (AMD EPYC).", "HSE06 relaxation of a reaction's end in our DFT code, 2 runs (272 atoms): 16 to 17 s each on one H200.", "HSE06 elastic band in our DFT code (272 atoms): 91 s on one H200.", "HSE06 single point with a search for lower states in our DFT code, 3 runs (272 atoms): 34 to 41 s each on one H200.", "HISS single point with a search for lower states in our DFT code, 3 runs (272 atoms): 56 to 65 s each on one H200.", "HISS single point with a search for lower states in our DFT code (270 atoms): 559 s on 32 vCPUs (AMD EPYC).", "RPBE single point with a search for lower states in our DFT code, 4 runs (270 to 272 atoms): 90 to 202 s each on 16 vCPUs (AMD EPYC, Intel Xeon).", "r²SCAN+rVV10 single point with a search for lower states in our DFT code, 4 runs (270 to 272 atoms): 131 to 158 s each on 16 vCPUs (AMD EPYC).", "r²SCAN displacements of hydrogen in our DFT code, 3 runs (272 atoms): 306 to 338 s each on 16 vCPUs (AMD EPYC)."]}